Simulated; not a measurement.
{"subject": "Segregation of S to the coincidence interface of Mo(110) with N-terminated wurtzite AlN(000-1)", "series": ["Guests at the coincidence interface of Mo(110) with N-terminated wurtzite AlN(000-1), in which the guest changes", "S at the interfaces of Mo (bcc), in which the other material or the faces that meet changes"], "method": "Plane-wave PAW r²SCAN, at a cutoff of 510 eV, with no spin–orbit coupling, zero-point energy or entropy. The periodic cell has 152 sites and one guest for every 0.84 nm² of the interface, 8.2 Å from its images. Its size is fixed, and its second interface, whose atoms are held, is 13.3 Å away across the Mo. The learned potential PET-MAD proposed forms at the interface from 72 starts. r²SCAN relaxed 8 of those forms, mostly the likeliest to be lowest. The perfect crystal, in a cell of 128 sites, was searched likewise. The starts had the guest both on sites and in holes, and an atom that it replaces goes to the perfect crystal. A guest beside a vacancy wasn't tried, and a large one may lie lower there. Nor was it tried on the sites of the AlN or inside that, where it may lie lower. Relaxations ran to 0.015 eV/Å, looser than the program's default, on 5 k-points with a Gaussian smearing of 0.25 eV. Each energy is a single point on 30 k-points, at a smearing of 0.15 eV, with a search for lower electronic states, extrapolated to no smearing. In those the program solves a few k-points and interpolates to the rest, which isn't its default, and the search's trials take a coarser mesh. The other cells' meshes are about as dense. The other methods are such single points on r²SCAN's lowest structures, scaled to their own volume of Mo: PBEsol (480 eV, lengths × 0.9932) and RPBE (480 eV, lengths × 1.008). Neighbours are an element's atoms up to 1.25 times as far as its nearest. A segregation energy is a form's energy less that of the guest's lowest form in the perfect crystal, so a negative one means that the interface binds it. Whether the guest would dissolve or precipitate isn't tested.", "known_errors": "In our tests on 6 cases at interfaces, twice the area moved the lowest segregation energy by 0.04 eV on average (8% of the mean size, and at most 0.11 eV), and the change in the work of separation by 0.07 eV on average (8% of the mean size, and at most 0.18 eV). Harder searches on other potentials found a form over 0.05 eV lower, in the bulk or at the interface, in none of 20 random cases, and on the faces in 4 of 20. None of those tests had a compound wire or SiO2. ", "lab_check": "Too few measurements could be compared to pass or fail our segregation energies at interfaces. Against the only one, a loosely measured enthalpy at Al's interface with Al₂O₃, r²SCAN bound the guest too weakly, by 57% of the measured size.", "clean_interface": {"method": "r²SCAN", "surface_cells_of_wire_and_partner": [6, 5], "angle_between_their_shortest_lattice_vectors_deg": 19.5, "wire_strain_percent": 0, "partner_principal_strains_percent": [1.4, -0.6], "wire_thickness_A": 13.3, "partner_thickness_A": 10.4, "wire_atoms_in_a_full_layer": 12, "wire_atoms_added_at_the_interface": 0, "wires_outer_layers": [{"atoms": 12, "spacing_from_the_partners_first_layer_A": 2.01}], "pairs_across_the_interface": {"Mo-Al": {"shortest_A": 2.73, "within_3.3_A": {"pairs_per_nm2": 21.4, "mean_A": 2.97}}, "Mo-N": {"shortest_A": 2.14, "within_2.7_A": {"pairs_per_nm2": 21.4, "mean_A": 2.39}}}, "work_of_separation_J_m2": 4.03, "work_of_parting_one_layer_within_the_wire_J_m2": 5.54, "found_by": "learned potentials' searches over translations and the number of the wire's atoms, with the lowest forms relaxed in r²SCAN. The orientation and termination were chosen, and the interface was kept sharp."}, "in_the_perfect_crystal": [{"form": "in place of Mo", "r²SCAN": {"site_without_the_guest": {"neighbours": "14 Mo at a mean 2.91 Å", "Voronoi_volume_A3": 15.6}, "guest_to_neighbours_A": {"Mo": [2.55, 2.56, 2.58, 2.6, 2.84, 2.85, 2.88, 2.9, 2.96, 3.16, 3.18]}, "guest_Voronoi_volume_A3": 15.5, "largest_move_of_the_host_A": 0.04, "guest_Bader_charge_e": -1.05}}], "at_the_interface": [{"form": "in place of Mo, 1.0 Å from the plane", "such_places_per_nm2": 2.37, "r²SCAN": {"site_without_the_guest": {"neighbours": "2 N at a mean 2.47 Å, 9 Mo at a mean 2.85 Å and 1 Al at a mean 2.73 Å", "Voronoi_volume_A3": 14.8}, "guest_off_that_site_A": 0.43, "guest_to_neighbours_A": {"Mo": [2.4, 2.41, 2.5, 2.59, 2.72, 2.85, 2.91, 2.91], "Al": [2.92], "N": [2.93, 2.94, 3.34]}, "guest_Voronoi_volume_A3": 14.5, "largest_move_of_the_host_A": 0.18, "guest_Bader_charge_e": -1.04, "segregation_energy_eV": -2.51}}, {"form": "in place of Mo, 1.0 Å from the plane", "such_places_per_nm2": 2.37, "r²SCAN": {"site_without_the_guest": {"neighbours": "2 N at a mean 2.50 Å, 10 Mo at a mean 2.88 Å and 2 Al at a mean 3.09 Å", "Voronoi_volume_A3": 14.8}, "guest_off_that_site_A": 0.54, "guest_to_neighbours_A": {"Mo": [2.41, 2.41, 2.48, 2.56, 2.64], "N": [2.85, 2.94, 3.44], "Al": [3.07, 3.65, 3.73]}, "guest_Voronoi_volume_A3": 15.0, "largest_move_of_the_host_A": 0.21, "guest_Bader_charge_e": -0.99, "segregation_energy_eV": -2.27}}, {"form": "in place of Mo, 1.0 Å from the plane", "such_places_per_nm2": 2.37, "r²SCAN": {"site_without_the_guest": {"neighbours": "2 N at a mean 2.58 Å, 10 Mo at a mean 2.89 Å and 3 Al at a mean 3.22 Å", "Voronoi_volume_A3": 15.0}, "guest_off_that_site_A": 0.39, "guest_to_neighbours_A": {"Mo": [2.41, 2.41, 2.48, 2.6, 2.79, 2.82, 2.95, 3.0], "N": [2.84, 3.11, 3.39], "Al": [3.25, 3.49, 3.81]}, "guest_Voronoi_volume_A3": 15.0, "largest_move_of_the_host_A": 0.22, "guest_Bader_charge_e": -1.0, "segregation_energy_eV": -2.1}}, {"form": "in place of Mo, 1.0 Å from the plane (the tightest site)", "such_places_per_nm2": 2.37, "r²SCAN": {"site_without_the_guest": {"neighbours": "2 N at a mean 2.46 Å, 10 Mo at a mean 2.87 Å and 1 Al at a mean 2.76 Å", "Voronoi_volume_A3": 14.7}, "guest_off_that_site_A": 0.56, "guest_to_neighbours_A": {"Mo": [2.36, 2.4, 2.41, 2.6, 2.67], "N": [2.86, 3.12, 3.38], "Al": [2.99]}, "guest_Voronoi_volume_A3": 15.1, "largest_move_of_the_host_A": 0.23, "guest_Bader_charge_e": -1.01, "segregation_energy_eV": -1.91}}, {"form": "in place of Mo, 1.0 Å from the plane", "such_places_per_nm2": 2.37, "r²SCAN": {"site_without_the_guest": {"neighbours": "1 N at a mean 2.19 Å, 9 Mo at a mean 2.84 Å and 3 Al at a mean 3.22 Å", "Voronoi_volume_A3": 15.1}, "guest_off_that_site_A": 0.42, "guest_to_neighbours_A": {"Mo": [2.4, 2.44, 2.55, 2.57, 2.71, 2.8, 2.84], "N": [2.74, 3.23], "Al": [3.15, 3.49]}, "guest_Voronoi_volume_A3": 14.8, "largest_move_of_the_host_A": 0.3, "guest_Bader_charge_e": -1.02, "segregation_energy_eV": -1.89}}, {"form": "in place of Mo, 1.0 Å from the plane", "such_places_per_nm2": 2.37, "r²SCAN": {"site_without_the_guest": {"neighbours": "1 N at a mean 2.14 Å and 10 Mo at a mean 2.88 Å", "Voronoi_volume_A3": 15.0}, "guest_off_that_site_A": 0.45, "guest_to_neighbours_A": {"Mo": [2.42, 2.47, 2.62, 2.63, 2.64, 2.89, 2.92], "N": [2.75, 3.32], "Al": [3.12, 3.61, 3.8]}, "guest_Voronoi_volume_A3": 15.3, "largest_move_of_the_host_A": 0.46, "guest_Bader_charge_e": -1.01, "segregation_energy_eV": -1.38}}, {"form": "in place of Mo, 3.2 Å from the plane (the roomiest site)", "such_places_per_nm2": 2.37, "r²SCAN": {"site_without_the_guest": {"neighbours": "14 Mo at a mean 2.90 Å", "Voronoi_volume_A3": 15.6}, "guest_off_that_site_A": 0.42, "guest_to_neighbours_A": {"Mo": [2.43, 2.47, 2.62, 2.64, 2.81, 2.82, 2.85, 2.89, 2.97]}, "guest_Voronoi_volume_A3": 15.3, "largest_move_of_the_host_A": 0.1, "guest_Bader_charge_e": -1.04, "segregation_energy_eV": 0.07}}], "lowest_form": {"segregation_energy_eV": {"r²SCAN": -2.51, "PBEsol": -2.16, "RPBE": -2.29}, "agreement": "The methods agree on the sign. In r²SCAN, PBEsol and RPBE the interface binds the guest. They span 0.35 eV, or 14% of the largest."}, "cohesion": {"method": "The cell is parted between its two materials by 13 Å of vacuum, with a dipole correction, and relaxed. The change in the work of separation is the guest's energy on the faces less that in its lowest form at the interface (Rice and Wang's measure), so a positive one strengthens it and a negative one embrittles it. This is ideal brittle parting, with no plasticity, and it matters only as far as the guest gathers there. r²SCAN relaxed 7 forms on the faces, all but one from the potential. The two materials stay joined at the cell's second interface.", "lab_check": "This sort missed its lab check, of the sign of a guest's effect on adhesion. With the guest in the lowest form that counted on either face, r²SCAN (in some cases r²SCAN+rVV10) had the right sign in 12 of 13 cases where it lowers a measured adhesion, and in 6 of 11 where it raises one (3 of 11 before we found values on oxides' faces unsound, and stopped counting them). With the guest kept on the wire's face those were 9 of 13 and 9 of 11. Most of the measurements are loose, and a bare face can be far more reactive than a real one.", "doubts": ["Some of these results are doubtful; see the notes after them."], "with_the_guest_on_the_face_of_the_wire": {"form": "added, 1.7 Å beyond the outermost plane of the face of Mo", "r²SCAN": {"guest_to_neighbours_A": {"Mo": [2.39, 2.39, 2.73, 2.75]}, "largest_move_of_the_host_A": 0.11, "guest_Bader_charge_e": -0.91, "change_in_work_function_eV": 0.1, "segregation_energy_eV": -4.67}, "change_in_work_of_separation_eV_per_guest": {"r²SCAN": -2.16, "PBEsol": -1.92, "RPBE": -2.05}}, "with_the_guest_on_the_face_of_the_other_material": {"form": "added, 1.0 Å beyond the outermost plane of the face of AlN", "r²SCAN": {"guest_to_neighbours_A": {"N": [1.69, 1.72, 1.72]}, "largest_move_of_the_host_A": 0.41, "guest_Bader_charge_e": 1.48, "change_in_work_function_eV": -0.04}}, "notes_on_the_results": {"doubts": ["In r²SCAN, PBEsol and RPBE, on the faces, the cell without the guest is magnetic, and the guest can change its moments."]}}, "structure": {"about": "The lowest form at the interface, relaxed in r²SCAN, in Å, from the guest outwards. The interface is normal to z.", "cell": [[-2.729, 7.718, 0.0], [-10.914, 0.0, 0.0], [-1.044, -0.661, 23.784]], "atoms": "S 0.00 0.00 0.00; Mo -0.95 -1.31 -1.77; Mo 0.91 1.26 -1.84; Mo -0.83 2.32 0.40; Mo 2.56 -0.03 0.33; Mo 0.90 -2.54 0.35; Mo -2.82 -0.02 0.37; Mo -1.86 1.27 -1.84; Mo 1.82 -1.36 -1.83; Al 0.43 -0.12 2.89; N -0.47 1.52 2.47; N -0.46 -1.78 2.30; Mo -1.87 -2.70 0.45; N 2.27 -0.09 2.45; Mo 1.98 2.68 0.42; N -3.11 -0.12 2.51; Mo -0.02 -0.03 -4.04; Al -2.24 1.42 3.05; Al -2.23 -1.67 3.01; Mo 0.01 3.81 -1.79; Mo 3.63 1.29 -1.81; Mo -3.67 -1.32 -1.77; Al 0.45 3.01 3.02; Mo -3.48 2.56 0.40; Mo 3.54 -2.60 0.40; Al 0.46 -3.25 3.01; N 2.25 2.96 2.51; N 2.28 -3.13 2.32; Al 3.20 1.42 2.99; Al 3.20 -1.60 2.98; Mo -0.93 2.55 -4.03; N 0.47 -0.13 4.84; Mo 2.71 -0.02 -4.06; Mo 0.89 -2.60 -4.03; Mo -2.75 -0.03 -4.05; N -3.21 2.92 2.51; Mo -2.71 3.84 -1.76; Mo 4.52 -1.29 -1.82; Mo 2.73 3.86 -1.78; Mo -4.57 1.25 -1.82; N -3.20 -3.20 2.31; Mo 1.81 2.56 -4.06; Mo -1.84 -2.60 -4.03; Mo -4.54 -2.55 0.36; Mo 5.31 -0.02 0.38; N -2.24 1.42 4.94; N -2.22 -1.68 4.90; Al -0.42 1.43 5.47; Al -0.42 -1.66 5.49; Al -4.91 -0.12 3.02; N 0.49 3.00 4.91; N 5.06 -1.66 2.24; N 0.51 -3.21 4.90; Al 2.28 -0.12 5.45; Mo 3.62 -2.60 -4.02; Mo -3.65 2.54 -4.03; N 3.23 1.43 4.90; N 3.24 -1.66 4.87; Al -3.15 -0.13 5.49; Mo 0.88 1.26 -6.27; Mo -0.93 -1.32 -6.27; N -5.91 1.39 2.36; Al -5.00 2.95 2.99; Mo 4.53 2.56 -4.03; Al 2.30 2.98 5.47; Mo 1.79 -1.31 -6.26; Mo -1.84 1.26 -6.26; Al 2.31 -3.19 5.50; Mo 5.44 -0.02 -4.02; Mo -6.30 2.49 0.37; Mo -5.44 3.83 -1.81; N -4.97 -0.12 4.89; Al -3.16 2.97 5.48; Al -3.16 -3.21 5.50; Mo 3.62 1.26 -6.26; Mo -0.03 3.84 -6.27; Mo -3.67 -1.31 -6.26; Al 5.92 -3.22 3.00; N -0.41 1.43 7.37; N -0.43 -1.66 7.38; N -4.99 2.97 4.88; Al 5.03 -1.66 5.50; N 2.29 -0.13 7.36; Mo 2.70 3.84 -6.26; Mo -2.76 3.84 -6.26; Mo 4.52 -1.31 -6.27; Mo -4.57 1.26 -6.26; Mo 6.35 -2.59 -4.03; Al 0.49 -0.11 7.98; N -3.16 -0.14 7.39; Al -5.89 1.42 5.49; N 2.31 2.97 7.37; N 5.96 -3.18 4.88; N 2.31 -3.20 7.38; Al -2.23 1.42 7.95; Al -2.23 -1.67 7.99; Mo -0.04 -0.03 -8.49; Al 0.51 2.97 7.97; N -3.16 2.97 7.37; Al 0.51 -3.20 7.97; N -3.15 -3.21 7.38; Al 3.22 1.42 7.95; Al 3.22 -1.67 8.00; Mo -0.94 2.56 -8.47; Mo 2.71 -0.03 -8.50; Mo -2.75 -0.03 -8.50; Mo 0.86 -2.59 -8.52; Mo 1.78 2.55 -8.48; Mo -1.85 -2.58 -8.49; N 5.03 -1.66 7.39; Mo -5.49 3.84 -6.27; Al -4.96 -0.12 7.99; N -5.88 1.42 7.38; Mo 3.60 -2.58 -8.49; Mo -3.68 2.54 -8.48; Al -4.95 2.97 7.98; N 0.50 -0.11 9.88; Mo 4.52 2.56 -8.47; Mo 5.42 -0.03 -8.50; N -2.22 1.40 9.83; N -2.21 -1.68 9.91; N 0.54 2.97 9.87; N 0.54 -3.21 9.86; N 3.23 1.40 9.83; Al 5.96 -3.21 7.98; N 3.24 -1.68 9.91; Al -0.43 1.46 10.49; Al -0.40 -1.67 10.52; Al 2.30 -0.14 10.51; Mo 0.90 1.24 -10.67; Mo -1.82 1.32 -10.64; Mo 1.77 -1.34 -10.66; Mo -0.96 -1.27 -10.77; Mo 6.32 -2.59 -8.51; Al -3.16 -0.14 10.51; N -4.96 -0.11 9.88; Al 2.37 2.95 10.49; Al 2.33 -3.23 10.55; Mo 3.64 1.32 -10.64; Al -3.09 2.95 10.49; Mo -0.08 3.78 -10.69; Mo -3.69 -1.34 -10.66; N -4.92 2.97 9.87; Al -3.13 -3.23 10.55; Mo 2.64 3.84 -10.64; Mo -2.82 3.84 -10.64; Mo -4.56 1.24 -10.67; Mo 4.50 -1.27 -10.77; Al 5.06 -1.67 10.52; N 6.00 -3.21 9.86; Al -5.89 1.46 10.49; Mo -5.54 3.78 -10.69"}, "run_times": ["relaxations with the learned potential PET-MAD, which propose the guest's sites, 3 runs (128 to 152 atoms): 98 to 459 s each on 16 vCPUs (AMD EPYC).", "r²SCAN relaxation, 17 runs (128 to 153 atoms): 151 to 798 s each on 8 vCPUs (AMD EPYC, AMD EPYC 9755, Intel Xeon).", "r²SCAN single point, with a search for lower electronic states, in the DFT code, 3 runs (128 to 152 atoms): 35 to 108 s each on one H200.", "r²SCAN single point, with a search for lower electronic states, in the DFT code, 8 runs (128 to 152 atoms): 600 to 1,127 s each on 16 vCPUs (AMD EPYC, AMD EPYC 9755, Intel Xeon).", "PBEsol stresses of the perfect crystal, for its lattice, in the DFT code (1 atoms): 5 s on 16 vCPUs (AMD EPYC).", "PBEsol single point, with a search for lower electronic states, in the DFT code, 3 runs (128 to 152 atoms): 269 to 600 s each on 16 vCPUs (AMD EPYC, AMD EPYC 9755, Intel Xeon).", "RPBE stresses of the perfect crystal, for its lattice, in the DFT code (1 atoms): 4 s on 16 vCPUs (AMD EPYC).", "RPBE single point, with a search for lower electronic states, in the DFT code, 3 runs (128 to 152 atoms): 164 to 469 s each on 16 vCPUs (AMD EPYC, Intel Xeon).", "PBEsol single point, with a search for lower electronic states, in the DFT code, 2 runs (152 atoms): 22 to 72 s each on one H200.", "RPBE single point, with a search for lower electronic states, in the DFT code, 2 runs (152 atoms): 24 to 85 s each on one H200.", "r²SCAN relaxation (152 atoms): 31 s on one H200.", "r²SCAN relaxation, 6 runs (152 to 153 atoms): 1,462 to 2,951 s each on 16 vCPUs (AMD EPYC, Intel Xeon, Intel Xeon 6975P-C).", "r²SCAN relaxation, 2 runs (152 atoms): 40 to 43 s each on one H100.", "r²SCAN single point, with a search for lower electronic states, in the DFT code, 3 runs (152 to 153 atoms): 72 to 117 s each on one H100.", "PBEsol single point, with a search for lower electronic states, in the DFT code, 3 runs (152 to 153 atoms): 53 to 88 s each on one H100.", "RPBE single point, with a search for lower electronic states, in the DFT code, 3 runs (152 to 153 atoms): 63 to 114 s each on one H100."]}